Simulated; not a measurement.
{"formula": "CoSiO3", "space_group": "Pbca", "property": "electric field gradients and quadrupole couplings", "method": {"name": "r²SCAN+U (U = 2.3 eV on Co)", "program": "dft", "known_error": "In our tests on 74 crystals, none a known magnet or with a U, 83 quadrupole couplings lay typically 10% from the measured ones, but small ones can be far off, and in four salts with nearly degenerate d orbitals Fe's Mössbauer splittings were mostly 1.6 to 3 times too large."}, "notes": ["The gradients are for atoms at rest. Vzz is the tensor's principal value of largest size. A coupling is the size of eQVzz/h, for the isotope's tabulated quadrupole moment Q (Stone, IAEA, INDC(NDS)-0833, 2021). A site's number counts its element's sites in the structure's order.", "The gradients are those of the magnetic state, whose order, uneven filling of the orbitals or slight distortion can give a site a gradient or an asymmetry that the structure's symmetry forbids. Where it makes a site's atoms differ, the largest is given. An NQR line leaves out the hyperfine field of that order, which would split it.", "The remaining notes are on the crystal's structure and ground state.", "The measured crystal that matches it was made under high pressure, and may be only metastable at normal pressure.", "In our tests on oxides, the gap in r²SCAN with a U missed measured ones by 0.5 eV on average, and was about as often too wide as too narrow.", "r²SCAN+U can choose the wrong magnetic order, or give one to a crystal that really has none."], "caution": "Some of these results are doubtful; see the notes after them.", "structure": {"cell": {"a": 5.207, "b": 18.344, "c": 8.915}, "sites": [["Co", "8c", 0.13, 0.1238, 0.1546], ["Co", "8c", 0.1393, 0.1233, 0.5122], ["Si", "8c", 0.0513, 0.728, 0.6596], ["Si", "8c", 0.2063, 0.0273, 0.8357], ["O", "8c", 0.0368, 0.684, 0.1619], ["O", "8c", 0.0555, 0.6909, 0.4971], ["O", "8c", 0.0955, 0.5525, 0.6981], ["O", "8c", 0.1758, 0.1965, 0.7304], ["O", "8c", 0.1902, 0.5679, 0.9827], ["O", "8c", 0.2071, 0.5613, 0.3401]], "relaxed_in": "r²SCAN+U (U = 2.3 eV on Co)", "starting_structure": "a measured one from the Crystallography Open Database"}, "values": {"sites": {"Co1": {"Vzz_1e21_V_per_m2": 9.95, "asymmetry": 0.6, "Vzz_axis": "at 62° to its shortest bond (to O)", "isotope": "59Co", "quadrupole_coupling_size_MHz": 101, "highest_NQR_line_MHz": 20.9}, "Co2": {"Vzz_1e21_V_per_m2": 8.86, "asymmetry": 0.21, "Vzz_axis": "at 73° to its shortest bond (to O)", "isotope": "59Co", "quadrupole_coupling_size_MHz": 90.0, "highest_NQR_line_MHz": 19.2}, "Si1": {"Vzz_1e21_V_per_m2": -3.2, "asymmetry": 0.62}, "Si2": {"Vzz_1e21_V_per_m2": -3.61, "asymmetry": 0.14}, "O1": {"Vzz_1e21_V_per_m2": 4.58, "asymmetry": 0.2, "isotope": "17O", "quadrupole_coupling_size_MHz": 2.84, "highest_NQR_line_MHz": 0.845}, "O2": {"Vzz_1e21_V_per_m2": 5.35, "asymmetry": 0.79, "isotope": "17O", "quadrupole_coupling_size_MHz": 3.31, "highest_NQR_line_MHz": 0.907}, "O3": {"Vzz_1e21_V_per_m2": 8.37, "asymmetry": 0.82, "isotope": "17O", "quadrupole_coupling_size_MHz": 5.18, "highest_NQR_line_MHz": 1.41}, "O4": {"Vzz_1e21_V_per_m2": 7.42, "asymmetry": 0.74, "isotope": "17O", "quadrupole_coupling_size_MHz": 4.6, "highest_NQR_line_MHz": 1.27}, "O5": {"Vzz_1e21_V_per_m2": -5.11, "asymmetry": 0.99, "isotope": "17O", "quadrupole_coupling_size_MHz": 3.16, "highest_NQR_line_MHz": 0.839}, "O6": {"Vzz_1e21_V_per_m2": 4.49, "asymmetry": 0.31, "isotope": "17O", "quadrupole_coupling_size_MHz": 2.78, "highest_NQR_line_MHz": 0.819}}}, "ground_state": {"method": "r²SCAN+U", "program": "dft", "energy_above_hull_meV_per_atom": 6, "magnetic_order": "antiferromagnetic"}, "notes_on_the_results": {"notes": ["By Löwdin's projections, Co1's d orbitals hold 7.22 electrons, and dxy + dx²−y² − (dxz + dyz)/2 − dz² is +0.40, with z along the axis of Vzz; Co2's d orbitals hold 7.23 electrons, and dxy + dx²−y² − (dxz + dyz)/2 − dz² is +0.21, with z along the axis of Vzz. These counts move charge from anions to cations, so they compare only between sites with like neighbours, and to about 0.03 electron. A positive imbalance makes Vzz more positive, but uneven p orbitals, which aren't counted, often outweigh it.", "Where the asymmetry is near 1, Vzz's sign and axis say little.", "The remaining notes are on the crystal's structure and ground state.", "The electrons with a U may settle in several states, and this is the lowest that a search found in this cell."]}, "run_times": {"this_property": ["r²SCAN+U single point with electric field gradients (80 atoms, 48 k-points, spin-polarised): 12 min on 16 vCPUs (AMD EPYC).", "r²SCAN+U single point (80 atoms, 48 k-points, spin-polarised): 13 min on 16 vCPUs (AMD EPYC).", "Together these used 6.6 vCPU-hours."]}}